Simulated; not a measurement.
{"formula": "BaPdPtSb2", "space_group": "I4/mmm", "property": "electron–phonon coupling and superconductivity", "method": {"name": "Harmonic phonons and their coupling to the electrons by linear response in PBEsol, with spin–orbit coupling, and then the isotropic Eliashberg equations, with an assumed μ* of 0.13, the conventional value (arXiv:cond-mat/9604124), which we take at the phonons' root mean square energy", "program": "dft", "known_error": "In our tests on 11 heavy superconductors it gave 0.4 to 3.4 times the measured transition temperatures, and typically 0.8 times."}, "notes": ["The mesh of phonons stands for a supercell 14 Å wide. The electrons' smearing of 0.4 eV, with which the phonons were calculated, can hide a weak charge-density wave. For the sums over the Fermi surface, the phonons and their coupling were interpolated onto a much denser mesh.", "Our own script gets the gap at 0 K, which is Δ and not 2Δ, from the isotropic transition by Mitrović's fit, the coherence length from that gap, and the penetration depth from λ and the plasma energy, as means over directions for a crystal without defects.", "It's in PBEsol since we don't run r²SCAN's linear response with spin–orbit coupling."], "caution": "Some of these results are doubtful; see the notes after them.", "structure": {"cell": {"a": 4.718, "c": 21.84}, "sites": [["Ba", "4e", 0, 0, 0.1216], ["Pd", "4c", 0, 0.5, 0], ["Pt", "4e", 0, 0, 0.3081], ["Sb", "4d", 0, 0.5, 0.25], ["Sb", "4e", 0, 0, 0.4314]], "relaxed_in": "r²SCAN+rVV10", "starting_structure": "a calculated one, made by putting other elements into a structure from the Materials Project or the Crystallography Open Database and relaxing it with the learned potential PET-OMat"}, "values": {"electron_phonon_coupling_lambda": 0.5, "lambda_by_the_element_that_moves": {"Ba": 0.09, "Pd": 0.15, "Pt": 0.11, "Sb": 0.16}, "three_lowest_branches_share_of_lambda_percent": 30, "most_strongly_coupled_share_of_the_zone_that_gives_half_of_lambda_percent": 37, "superconducting_temperature_K": 0.65, "superconducting_temperature_at_other_mu_star_K": {"0.10": 1.1, "0.16": 0.33}, "superconducting_temperature_anisotropic_K": 0.75, "superconducting_temperature_by_mcmillans_formula_K": 0.76, "superconducting_temperature_by_allen_and_dynes_formula_K": 0.78, "superconducting_gap_meV": 0.099, "london_penetration_depth_nm": 78, "coherence_length_nm": 670, "sommerfeld_coefficient_with_phonon_enhancement_mJ_per_K2_per_mol_of_formula_units": 6.9, "states_of_both_spins_at_fermi_level_per_eV_per_atom": 0.39, "plasma_energy_eV": 3.1, "root_mean_square_fermi_speed_1e6_m_per_s": 0.47, "coupling_weighted_logarithmic_mean_phonon_energy_meV": 9.1, "coupling_weighted_root_mean_square_phonon_energy_meV": 12, "lambda_times_mean_square_phonon_energy_meV2": 69, "phonon_energy_below_which_half_of_lambda_lies_meV": 9.2, "highest_phonon_energy_meV": 25}, "ground_state": {"method": "r²SCAN+rVV10", "program": "dft", "energy_above_hull_meV_per_atom": 11, "magnetic_order": "none"}, "notes_on_the_results": {"notes": ["The values aren't for the structure given, but for the one to which it relaxes again in PBEsol without dispersion forces or spin–orbit coupling, where its volume is 1.6% smaller.", "The density of states is averaged over much less than 0.1 eV, and a mean over that range differs from it.", "The anisotropic transition temperature is from equations that let the gap vary over the Fermi surface, and follow the density of states away from the Fermi level. At a quarter of that temperature, the middle 90% of the states at the Fermi level have gaps of 0.064 to 0.134 meV, a spread of 65% of their mean. With a transition under 1 K, that spread is unsure, and isn't among the values.", "With an eighth of the points on the mesh for the Fermi surface, λ comes out 2% higher, and the transition within 0.1 K. The full mesh's density of states is within 3% of the converged one. The phonons' own mesh wasn't refined. The phonons were calculated directly at none of the wavevectors that would double the primitive cell, so an instability there could be missed."]}, "run_times": {"this_property": ["PBEsol single point, 2 runs (10 atoms): 7 s (75 k-points) and 18 s (512 k-points) on 4 vCPUs (Intel Xeon).", "PBEsol relaxation (10 atoms, 243 k-points, 5 steps): 23 s on 4 vCPUs (Intel Xeon).", "PBEsol+SOC DFPT electron–phonon coupling with its ground state, Boltzmann resistivity and Eliashberg equations (10 atoms, 72 k-points, 9-point q-mesh, 1,944-point fine k- and q-mesh): 67 min on 60 vCPUs (Intel Xeon).", "Together these used 67 vCPU-hours."]}}